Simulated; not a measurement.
{"formula": "Sr2Zn3InSn4", "space_group": "P-4m2", "property": "electric field gradients and quadrupole couplings", "method": {"name": "r²SCAN", "program": "dft", "known_error": "In our tests on 74 crystals, 83 quadrupole couplings of various elements lay typically 10% from the measured ones, and within 25% four times in five, though small ones can be far off."}, "notes": ["The gradients are for atoms at rest. Vzz is the tensor's principal value of largest size. A coupling is the size of eQVzz/h, for the isotope's tabulated quadrupole moment Q (Stone, IAEA, INDC(NDS)-0833, 2021). A site's number counts its element's sites in the structure's order.", "Spin–orbit coupling is left out, which can move the gradients at and beside In and Sn. In our tests it moved some heavy elements' by next to nothing, and Bi's in Bi₂Se₃ by over half.", "The remaining notes are on the crystal's structure and ground state.", "r²SCAN puts grey tin, the reference for Sn, about 0.1 eV per atom too far below white tin, the metal (against the real difference in Mehl et al., arXiv:2010.07168). So a metal's formation energy can be about 0.1 eV too high for each Sn atom, as our fit to measured intermetallics also finds, with a wide scatter. That changes its energy above the hull only where elemental Sn is a competing phase."], "structure": {"cell": {"a": 4.775, "c": 11.322}, "sites": [["Sr", "2g", 0, 0.5, 0.2561], ["Zn", "1a", 0, 0, 0], ["Zn", "2g", 0, 0.5, 0.6274], ["In", "1b", 0.5, 0.5, 0], ["Sn", "1c", 0.5, 0.5, 0.5], ["Sn", "1d", 0, 0, 0.5], ["Sn", "2g", 0, 0.5, 0.8587]], "relaxed_in": "r²SCAN", "starting_structure": "a calculated one from the Alexandria database"}, "values": {"sites": {"Sr": {"Vzz_1e21_V_per_m2": 1.35, "asymmetry": 0.42, "isotope": "87Sr", "quadrupole_coupling_size_MHz": 9.96, "highest_NQR_line_MHz": 1.64}, "Zn1": {"Vzz_1e21_V_per_m2": -2.66, "asymmetry": 0.0, "isotope": "67Zn", "quadrupole_coupling_size_MHz": 7.86, "highest_NQR_line_MHz": 2.36}, "Zn2": {"Vzz_1e21_V_per_m2": -1.74, "asymmetry": 0.11, "isotope": "67Zn", "quadrupole_coupling_size_MHz": 5.13, "highest_NQR_line_MHz": 1.54}, "In": {"Vzz_1e21_V_per_m2": -6.99, "asymmetry": 0.0, "Vzz_axis": "along c", "isotope": "115In", "quadrupole_coupling_size_MHz": 130, "highest_NQR_line_MHz": 21.7}, "Sn1": {"Vzz_1e21_V_per_m2": -17.2, "asymmetry": 0.0}, "Sn2": {"Vzz_1e21_V_per_m2": -17.7, "asymmetry": 0.0}, "Sn3": {"Vzz_1e21_V_per_m2": 4.59, "asymmetry": 0.01}}}, "ground_state": {"method": "r²SCAN", "program": "dft", "energy_above_hull_meV_per_atom": 29, "magnetic_order": "none"}, "notes_on_the_results": {"notes": ["By Löwdin's projections, In's p orbital along the axis of Vzz holds 0.75 electrons, and the two across it 0.70 each on average. These counts move charge from anions to cations, so they compare only between sites with like neighbours, and to about 0.03 electron. In our tests an imbalance of under 0.2 electron followed the gradient poorly.", "At Sr, Zn1, Zn2, Sn1, Sn2 and Sn3, a coarser mesh of k-points may change the gradient by up to a quarter, or by 0.04 × 10²¹ V/m² where it is small."]}, "run_times": {"this_property": ["r²SCAN single point with electric field gradients, 2 runs (10 atoms): 14 s (726 k-points) and 31 s (1,440 k-points) on 16 vCPUs (AMD EPYC).", "r²SCAN single point (10 atoms, 384 k-points): 43 s on 4 vCPUs (AMD EPYC).", "Together these used 15 vCPU-minutes."]}}